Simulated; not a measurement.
{"formula": "MnFe2Co3", "space_group": "P4/mmm", "property": "shifts of the vibrations at Γ with pressure", "method": {"name": "harmonic modes at Γ, from force constants by displacements in r²SCAN, in cells with 2% less and more volume, with the shape and atoms relaxed, in the same magnetic order", "program": "The DFT code, with our own scripts for the modes and their slopes", "known_error": "In our only test on a metal, Sb, the slope was nearly twice the measured one, while in 14 insulators without moments, half of 62 measured slopes, all under 10 cm⁻¹ per GPa, were met within 0.4."}, "notes": ["A Grüneisen parameter is −d ln ν/d ln V, and a slope is that times the frequency over the bulk modulus, both at zero pressure and 0 K.", "In our tests, two codes' Grüneisen parameters differed by up to 0.15 for lines above 170 cm⁻¹, and mostly by up to 0.4 for those from 90 to 150, and none under 90 was compared. For a line near 90 cm⁻¹ that pressure softens fast, they were −5.9 and −4.4.", "In our tests on 20 non-magnetic metals in r²SCAN, 1.5 times the k-points along each axis changed the highest line's Grüneisen parameter by 3% or less in 18, and by 10 and 14% in the other two.", "The k-points can move a metal's low modes far: in our tests a denser mesh raised one by half in one metal, and made a large imaginary one real in another.", "The remaining notes are on the crystal's structure and ground state.", "r²SCAN puts the magnetic metals Cr, Fe and Co too low in energy beside many of their compounds, so one that has been made can seem unstable, most of all where that element is among its competing phases.", "r²SCAN can give a metal moments that are too large, or that the real one lacks, and can choose the wrong order."], "caution": "Some of these results are doubtful; see the notes after them.", "values": {"highest_mode_slope_cm-1_per_GPa": 2.4, "highest_mode_gruneisen_parameter": 1.49, "least_gruneisen_parameter_of_modes_from_50_cm-1": 1.4, "modes": [{"frequency_cm-1": 158, "symmetry": "Eg", "allowed_in": "Raman", "gruneisen_parameter": 1.4, "slope_cm-1_per_GPa": 1.1, "kinetic_energy_and_motion": "Co 50%, Fe 50%"}, {"frequency_cm-1": 160, "symmetry": "Eu", "allowed_in": "infrared", "gruneisen_parameter": 1.4, "slope_cm-1_per_GPa": 1.1, "kinetic_energy_and_motion": "Co 51%, Mn 35%"}, {"frequency_cm-1": 199, "symmetry": "A1g", "allowed_in": "Raman", "gruneisen_parameter": 1.93, "slope_cm-1_per_GPa": 1.9, "kinetic_energy_and_motion": "Co 71%, Fe 29%"}, {"frequency_cm-1": 230, "symmetry": "A2u", "allowed_in": "infrared", "gruneisen_parameter": 1.63, "slope_cm-1_per_GPa": 1.8, "kinetic_energy_and_motion": "Co 60%, Mn 32%"}, {"frequency_cm-1": 247, "symmetry": "Eu", "allowed_in": "infrared", "gruneisen_parameter": 1.7, "slope_cm-1_per_GPa": 2.0, "kinetic_energy_and_motion": "Co 49%, Mn 31%, Fe 21%"}, {"frequency_cm-1": 259, "symmetry": "Eg", "allowed_in": "Raman", "gruneisen_parameter": 1.55, "slope_cm-1_per_GPa": 2.0, "kinetic_energy_and_motion": "Fe 50%, Co 50%"}, {"frequency_cm-1": 278, "symmetry": "Eu", "allowed_in": "infrared", "gruneisen_parameter": 1.76, "slope_cm-1_per_GPa": 2.4, "kinetic_energy_and_motion": "Co 49%, Fe 33%, Mn 18%"}, {"frequency_cm-1": 283, "symmetry": "A2u", "allowed_in": "infrared", "gruneisen_parameter": 1.69, "slope_cm-1_per_GPa": 2.3, "kinetic_energy_and_motion": "Co 50%, Fe 33%, Mn 17%"}, {"frequency_cm-1": 322, "symmetry": "A2u", "allowed_in": "infrared", "gruneisen_parameter": 1.67, "slope_cm-1_per_GPa": 2.6, "kinetic_energy_and_motion": "Co 39%, Mn 35%, Fe 26%"}, {"frequency_cm-1": 325, "symmetry": "A1g", "allowed_in": "Raman", "gruneisen_parameter": 1.49, "slope_cm-1_per_GPa": 2.4, "kinetic_energy_and_motion": "Fe 71%, Co 29%"}], "bulk_modulus_GPa": 205, "percent_change_of_axes_for_1_percent_of_volume": {"a": 0.33, "c": 0.35}}, "structure": {"cell": {"a": 2.841, "c": 8.556}, "sites": [["Mn", "1a", 0, 0, 0], ["Fe", "2g", 0, 0, 0.3335], ["Co", "1d", 0.5, 0.5, 0.5], ["Co", "2h", 0.5, 0.5, 0.1752]], "relaxed_in": "r²SCAN", "starting_structure": "a calculated one from the Alexandria database"}, "ground_state": {"method": "r²SCAN", "program": "dft", "energy_above_hull_meV_per_atom": 2, "magnetic_order": "ferromagnetic"}, "notes_on_the_results": {"notes": ["If it's really a metal, free electrons largely hide the infrared lines.", "A separate calculation of its harmonic spectrum, by frozen waves, found no imaginary mode at its own wavevectors."]}, "run_times": {"this_property": ["r²SCAN relaxation in a fixed cell, 5 runs (6 atoms, 1,152 k-points, spin-polarised): from 10 s (2 steps) to 21 s (3 steps) on 16 vCPUs (AMD EPYC), summing to 77 s.", "r²SCAN finite-difference Γ-point phonons with their ground state, 3 runs (6 atoms, 1,152 k-points, spin-polarised): 3.0 to 6.8 min each on 16 vCPUs, summing to 13 min.", "Together these used 3.8 vCPU-hours."]}}